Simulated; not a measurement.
{"formula": "C25H32N2O7", "space_group": "P1", "property": "spin–orbit splittings at the band edges", "method": {"name": "r²SCAN with spin–orbit coupling", "program": "dft", "known_error": "In our tests on 11 semiconductors with no atom heavier than tellurium, r²SCAN's split-off energies were typically 5% under the measured ones (in Carrier and Wei, arXiv:cond-mat/0403409), while its gaps are usually too narrow, and its spin splittings have had only one test against measurement (Sakano et al., arXiv:1205.3005)."}, "notes": ["The bands, and so the gap, were made self-consistent with spin–orbit coupling, with no atom moved.", "Coordinates of k are in the reciprocal axes of the conventional cell.", "The remaining notes are on the crystal's structure and ground state.", "In a crystal of molecules, the gap in r²SCAN+rVV10 was typically 35 to 45% narrower than by G₀W₀ in our tests."], "structure": {"cell": {"a": 5.951, "b": 9.437, "c": 10.914, "alpha": 88.23, "beta": 74.24, "gamma": 77.4}, "sites": [["C", "1a", 0, 0, 0], ["C", "1a", 0.0095, 0.0626, 0.8684], ["C", "1a", 0.0316, 0.1254, 0.1894], ["C", "1a", 0.0454, 0.2751, 0.3649], ["C", "1a", 0.104, 0.6239, 0.9582], ["C", "1a", 0.2088, 0.4708, 0.9966], ["C", "1a", 0.233, 0.4178, 0.6711], ["C", "1a", 0.2613, 0.7946, 0.5684], ["C", "1a", 0.3002, 0.4757, 0.7803], ["C", "1a", 0.3166, 0.2508, 0.3282], ["C", "1a", 0.3044, 0.7428, 0.4446], ["C", "1a", 0.4313, 0.8542, 0.6023], ["C", "1a", 0.5164, 0.7505, 0.3529], ["C", "1a", 0.5586, 0.4922, 0.7436], ["C", "1a", 0.5555, 0.6925, 0.2206], ["C", "1a", 0.6017, 0.0743, 0.9756], ["C", "1a", 0.6411, 0.8638, 0.5109], ["C", "1a", 0.6838, 0.813, 0.3864], ["C", "1a", 0.7363, 0.8224, 0.9778], ["C", "1a", 0.7521, 0.9574, 0.04], ["C", "1a", 0.7736, 0.174, 0.9156], ["C", "1a", 0.8131, 0.2445, 0.0295], ["C", "1a", 0.8342, 0.6733, 0.0175], ["C", "1a", 0.9277, 0.4337, 0.3991], ["C", "1a", 0.952, 0.176, 0.4697], ["H", "1a", 0.0415, 0.0629, 0.4464], ["H", "1a", 0.0432, 0.4169, 0.6997], ["H", "1a", 0.0831, 0.4305, 0.0744], ["H", "1a", 0.1639, 0.1109, 0.832], ["H", "1a", 0.1525, 0.9198, 0.012], ["H", "1a", 0.0987, 0.7843, 0.6396], ["H", "1a", 0.1969, 0.7027, 0.9828], ["H", "1a", 0.1727, 0.6949, 0.4187], ["H", "1a", 0.2707, 0.4863, 0.589], ["H", "1a", 0.3376, 0.3074, 0.6452], ["H", "1a", 0.3757, 0.4673, 0.0216], ["H", "1a", 0.3713, 0.2829, 0.4091], ["H", "1a", 0.3803, 0.3176, 0.2483], ["H", "1a", 0.4009, 0.1366, 0.3047], ["H", "1a", 0.4046, 0.8893, 0.6997], ["H", "1a", 0.4315, 0.1335, 0.0363], ["H", "1a", 0.4402, 0.7684, 0.1729], ["H", "1a", 0.5048, 0.5871, 0.2232], ["H", "1a", 0.5794, 0.5784, 0.6753], ["H", "1a", 0.6116, 0.5207, 0.8262], ["H", "1a", 0.6768, 0.391, 0.6992], ["H", "1a", 0.6868, 0.955, 0.1434], ["H", "1a", 0.7086, 0.2521, 0.8515], ["H", "1a", 0.7469, 0.5942, 0.9886], ["H", "1a", 0.7744, 0.9094, 0.537], ["H", "1a", 0.7332, 0.4504, 0.4217], ["H", "1a", 0.7593, 0.1875, 0.4868], ["H", "1a", 0.8489, 0.8198, 0.3159], ["H", "1a", 0.9864, 0.2074, 0.5574], ["H", "1a", 0.9738, 0.4677, 0.482], ["H", "1a", 1.0019, 0.9837, 0.7996], ["H", "1a", 0.9857, 0.5023, 0.3196], ["O", "1a", 0.1402, 0.012, 0.2207], ["O", "1a", 0.1439, 0.613, 0.8243], ["O", "1a", 0.251, 0.3829, 0.885], ["O", "1a", 0.5514, 0.9953, 0.8777], ["O", "1a", 0.7239, 0.3657, 0.0747], ["O", "1a", 0.7998, 0.6761, 0.1511], ["O", "1a", 0.9669, 0.2531, 0.2498], ["N", "1a", 0.6257, 0.8448, 0.8914], ["N", "1a", 0.9646, 0.1336, 0.0759]], "relaxed_in": "r²SCAN+rVV10", "starting_structure": "a measured one from the Crystallography Open Database"}, "values": {"r²SCAN_gap_without_the_coupling_eV": 4.19, "r²SCAN_gap_with_the_coupling_eV": 4.19, "valence_top_at": "zone-boundary point k = (0.5, 0.5, 0.5)", "conduction_bottom_at": "zone-boundary point k = (0, 0.5, −0.5)", "valence_spin_splitting_meV": 0, "valence_spin_splitting_coefficient_α_eV_Å": "under 0.05", "conduction_spin_splitting_meV": 0, "conduction_spin_splitting_coefficient_α_eV_Å": "under 0.05"}, "ground_state": {"method": "r²SCAN+rVV10", "program": "dft", "energy_above_hull_meV_per_atom": 208, "magnetic_order": "none"}, "notes_on_the_results": {"notes": ["Without the coupling, neither edge is a threefold level that lies clear of the other bands, so no split-off energy is given.", "Spins at the valence edge: the band's two branches lie within 1 meV of each other. Near the zone-boundary point k = (0.5, 0.5, 0.5) they have no splitting that is linear in k, or one with a coefficient under 0.05 eV Å.", "Spins at the conduction edge: the band's two branches lie within 1 meV of each other. Near the zone-boundary point k = (0, 0.5, −0.5) they have no splitting that is linear in k, or one with a coefficient under 0.05 eV Å.", "The remaining notes are on the crystal's structure and ground state.", "Its volume ends 6% smaller than in the measured structure from which it began. The calculation leaves out thermal and zero-point expansion."]}, "run_times": {"this_property": ["r²SCAN single point, 2 runs (66 atoms): 14 s (20 k-points) and 39 s (72 k-points) on 16 vCPUs (AMD EPYC).", "r²SCAN single point with band energies, 2 runs (66 atoms, 20 k-points): 33 s (bands at 60 k-points) and 65 s (bands at 105 k-points) on 16 vCPUs (AMD EPYC).", "r²SCAN+SOC single point with band energies (66 atoms, 20 k-points, with a search for the band edges over many further k-points): 2.0 min on 16 vCPUs (AMD EPYC).", "Together these used 73 vCPU-minutes."]}}